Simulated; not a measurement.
{"formula": "ScNb3S6", "space_group": "P6_322", "property": "relaxed structure and formation energy", "method": {"name": "r²SCAN", "program": "dft", "known_error": "On compounds other than oxides and halides in our tests, it missed measured formation enthalpies by 0.06 eV per atom and volumes by 1.6% on average. Its competing phases and elements may have used any of our builds. Put on one zero, their energies agreed within 0.13 meV per atom in nine of ten, but about one magnetic run in fifty ended in another state."}, "notes": ["A learned potential took the relaxation's first steps, and DFT finished it. No distortion of lower symmetry was looked for, except any that an order of spins or orbitals brings, so the crystal may be unstable against one.", "The hull is built from a list of measured and predicted phases of these elements, in the same method. Most of those were relaxed by a learned potential and then loosely by DFT, which in a few left the potential's cell as it was.", "In our tests the cohesive energies of 22 transition metals missed by 0.4 eV per atom on average, and a compound carries its elements' errors in proportion.", "A label such as Nb1 counts that element's sites, in the structure's order.", "Our list of phases has no other structure of this formula, so none was compared."], "caution": "Some of these results are doubtful; see the notes after them.", "values": {"formation_energy_eV_per_atom": -1.606, "energy_above_hull_meV_per_atom": 0, "cohesive_energy_eV_per_atom": 5.71, "band_gap_eV": 0.37, "gap_is_direct": false, "least_direct_gap_eV": 0.7, "density_g_per_cm3": 4.52, "volume_Å3_per_atom": 18.95, "magnetic_order": "none", "dimensions_of_bonding": 3, "is_polar": false, "nearest_neighbours_Å": {"Nb–S": 2.49, "Sc–S": 2.56}, "neighbours": {"Sc": "6 S at 2.56 Å [ScS₆ octahedron, angles 82 to 98°]", "Nb1": "6 S at 2.49 Å and 6 Nb at 3.35 Å [NbS₆ trigonal prism]", "Nb2": "6 S (3 at 2.49 and 3 at 2.51 Å), 1 Sc at 3.26 Å and 6 Nb at 3.35 Å [NbS₆ trigonal prism]", "S": "3 Nb (2 at 2.49 and 1 at 2.51 Å) and 1 Sc at 2.56 Å"}, "lowest_mixture_of_other_formulas": [{"formula": "ScNb4S8", "space_group": "P6_3/mmc", "share_of_atoms": 0.557, "formation_energy_eV_per_atom": -1.528, "structure_is_by_analogy": true}, {"formula": "Nb3S4", "space_group": "P6_3/m", "share_of_atoms": 0.3, "formation_energy_eV_per_atom": -1.303, "structure_is_from": "the Materials Project"}, {"formula": "Sc2S3", "space_group": "Fddd", "share_of_atoms": 0.143, "formation_energy_eV_per_atom": -2.197, "structure_is_from": "the Materials Project"}], "energy_above_that_mixture_meV_per_atom": -50}, "structure": {"cell": {"a": 5.809, "c": 12.968}, "sites": [["Sc", "2c", "1/3", "2/3", 0.25], ["Nb", "2a", 0, 0, 0], ["Nb", "4f", "1/3", "2/3", 0.5012], ["S", "12i", -0.0003, 0.3317, 0.1212]], "relaxed_in": "r²SCAN", "before_relaxation": {"source": "a guess, made by putting other elements into another crystal's structure, and relaxing or resizing it with learned potentials", "space_group": "P6_322", "cell": {"a": 5.825, "c": 13.035}, "sites": [["Sc", "2c", "1/3", "2/3", 0.25], ["Nb", "2a", 0, 0, 0], ["Nb", "4f", "1/3", "2/3", 0.5016], ["S", "12i", 0.0004, 0.3322, 0.1205]]}}, "notes_on_the_results": {"notes": ["With a gap as narrow as this crystal's, r²SCAN can put the wrong valley lowest, as it does in Ge.", "Through its 6 S, Sc shares faces with 2 Nb, and corners with 12 Nb. Through its 6 S, Nb1 shares edges with 6 Nb, and corners with 6 Sc. Through its 6 S, Nb2 shares a face with 1 Sc, edges with 6 Nb, and corners with 3 Sc.", "The formation energy is relative to hcp Sc (ferromagnetic in r²SCAN, unlike the real metal; the moments lower that metal by about 40 meV per Sc atom), bcc Nb and orthorhombic S₈.", "The relaxed crystal is itself among the listed phases, one built by analogy with a form of TiNb₃S₆.", "No moments survive from a start with parallel spins.", "The band gap is indirect, from Γ to M. The least direct gap lies at a point near k = (0, 0, 0.14). Here k is in the reciprocal axes of the conventional cell.", "In r²SCAN, a gap as narrow as this crystal's is often half the real one, or less."]}, "run_times": {"relaxation_and_ground_state": ["The learned potential PET-MAD, first guess at the structure, which DFT may not use (20 atoms): 13 s on 4 vCPUs (AMD EPYC).", "r²SCAN single point, 3 runs (20 atoms): from 22 s (32 k-points, spin-polarised) to 31 s (192 k-points) on 4 vCPUs (AMD EPYC), summing to 76 s.", "r²SCAN relaxation (20 atoms, 75 k-points, 5 steps): 12 s on 16 vCPUs (AMD EPYC).", "r²SCAN single point with band energies, 2 runs (20 atoms, 81 k-points): 12 s (bands at 24 k-points) and 19 s (bands at 57 k-points) on 16 vCPUs (AMD EPYC).", "Together these used 17 vCPU-minutes."]}}